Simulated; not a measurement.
{"formula": "C6H18AsO6P3S6", "space_group": "P-1", "property": "relaxed structure and formation energy", "method": {"name": "r²SCAN+rVV10", "program": "dft", "known_error": "On molecular and organic crystals with hydrogen in our tests, none with a Hubbard U, it put 14 formation energies 0.1 eV per atom below their measured enthalpies, and made volumes 5% too small, on average. Its competing phases and elements may have used any of our builds. Put on one zero, their energies agreed within 0.13 meV per atom in nine of ten, but about one magnetic run in fifty ended in another state."}, "notes": ["The hull is built from a list of measured and predicted phases of these elements, in the same method. Most of those were relaxed by a learned potential and then loosely by DFT, which in a few left the potential's cell as it was.", "The formation energy leaves out zero-point energy, which matters with so much hydrogen.", "The cohesive energy is relative to free atoms, and not to free molecules.", "An organic compound can lie far above the hull and still keep, since its bonds change only over high barriers.", "The groups are judged by their atoms' distances, and leave out bonds to metals.", "A label such as C1 counts that element's sites, in the structure's order.", "Our list of phases has no other structure of this formula, so none was compared.", "In a crystal of molecules, the gap in r²SCAN+rVV10 was typically 35 to 45% narrower than by G₀W₀ in our tests."], "values": {"formation_energy_eV_per_atom": -0.518, "energy_above_hull_meV_per_atom": 128, "cohesive_energy_eV_per_atom": 3.96, "band_gap_eV": 3.57, "gap_is_direct": false, "least_direct_gap_eV": 3.58, "density_g_per_cm3": 1.83, "volume_Å3_per_atom": 12.39, "magnetic_order": "none", "covalent_groups_of_non_metals_per_formula_unit": {"C6H18AsO6P3S6": 1}, "dimensions_of_bonding": 0, "is_polar": false, "nearest_neighbours_Å": {"C–H": 1.09, "C–O": 1.44, "P–O": 1.58, "P–S": 1.95, "As–S": 2.35}, "neighbours": {"C1, C2, C3, C4, C5 and C6": "3 H at 1.09 Å and 1 O at 1.44 to 1.45 Å", "H1, H2, H3, H4, H5, H6, H7, H8, H9, H10, H11, H12, H13, H14, H15, H16, H17 and H18": "1 C at 1.09 Å", "As": "3 S (1 at 2.35, 1 at 2.37 and 1 at 2.38 Å) [AsS₃ trigonal pyramid]", "P1, P2 and P3": "2 O at 1.58 to 1.59 Å (96 to 97° apart) and 2 S at 1.95 to 2.06 Å", "O1, O2, O3, O4, O5 and O6": "1 C at 1.44 to 1.45 Å and 1 P at 1.58 to 1.59 Å (C–O–P 118 to 119°)", "S1, S5 and S6": "1 P at 1.95 to 1.96 Å", "S2, S3 and S4": "1 P at 2.05 to 2.06 Å and 1 As at 2.35 to 2.38 Å (P–S–As 91 to 92°)"}, "lowest_mixture_of_other_formulas": [{"formula": "CH4", "space_group": "I-43m", "share_of_atoms": 0.422, "formation_energy_eV_per_atom": -0.258, "structure_is_from": "the Materials Project"}, {"formula": "H3PO4", "space_group": "P2_1/c", "share_of_atoms": 0.3, "formation_energy_eV_per_atom": -1.641, "structure_is_from": "the Materials Project"}, {"formula": "AsPS4", "space_group": "P-1", "share_of_atoms": 0.15, "formation_energy_eV_per_atom": -0.238, "structure_is_by_analogy": true}, {"formula": "C", "share_of_atoms": 0.066}, {"formula": "P2S7", "space_group": "P-1", "share_of_atoms": 0.056, "formation_energy_eV_per_atom": -0.174, "structure_is_from": "the Materials Project"}, {"formula": "S", "share_of_atoms": 0.006}], "energy_above_that_mixture_meV_per_atom": 128}, "measured": ["Measured at 296 K: a = 8.396 Å, b = 9.091 Å, c = 14.789 Å, α = 80.41°, β = 76.48° and γ = 86.35° (Ito, Acta Crystallographica E, 2004; COD 2203800). The relaxed volume is 8.4% smaller. In the measured cell, the relaxed fractional coordinates put the farthest atom 0.60 Å from its measured place. One As atom's 3 nearest S in the measured crystal lie at a mean of 2.31 Å, and in the relaxed one the same atoms lie at a mean of 2.37 Å. Either the calculation or the measurement may be at fault, since published coordinates are often much less sure than the cell.", "Measured: volume 13.52 Å³/atom (296 K, diffraction)."], "structure": {"cell": {"a": 8.24, "b": 8.847, "c": 14.244, "alpha": 77.72, "beta": 77.6, "gamma": 86.81}, "sites": [["C", "2i", 0.1582, 0.3915, 0.1906], ["C", "2i", 0.1645, 0.9211, 0.6971], ["C", "2i", 0.1746, 0.5048, 0.5575], ["C", "2i", 0.222, 0.0829, 0.4184], ["C", "2i", 0.2152, 0.0122, 0.0308], ["C", "2i", 0.2165, 0.5636, 0.9344], ["H", "2i", 0.0799, 0.3119, 0.1721], ["H", "2i", 0.0705, 0.4471, 0.6112], ["H", "2i", 0.1172, 0.511, 0.1686], ["H", "2i", 0.0935, 0.0231, 0.6708], ["H", "2i", 0.1163, 0.8179, 0.6834], ["H", "2i", 0.1551, 0.3649, 0.2694], ["H", "2i", 0.1482, 0.1716, 0.4511], ["H", "2i", 0.1577, 0.1269, 0.0266], ["H", "2i", 0.1422, 0.6345, 0.9819], ["H", "2i", 0.1908, 0.4631, 0.4891], ["H", "2i", 0.1667, 0.9377, 0.1014], ["H", "2i", 0.1781, 0.5841, 0.8641], ["H", "2i", 0.204, 0.0902, 0.3439], ["H", "2i", 0.2071, 0.441, 0.9689], ["H", "2i", 0.2884, 0.4855, 0.5858], ["H", "2i", 0.2956, 0.9335, 0.6615], ["H", "2i", 0.3532, 0.0946, 0.4176], ["H", "2i", 0.3499, 0.0207, 0.0189], ["As", "2i", 0.4981, 0.7301, 0.2602], ["P", "2i", 0.2277, 0.0183, 0.8459], ["P", "2i", 0.2511, 0.7826, 0.4558], ["P", "2i", 0.4747, 0.4502, 0.1577], ["O", "2i", 0.133, 0.668, 0.5408], ["O", "2i", 0.1453, 0.8979, 0.8028], ["O", "2i", 0.161, 0.9368, 0.4793], ["O", "2i", 0.1717, 0.9392, 0.9581], ["O", "2i", 0.3233, 0.3691, 0.1363], ["O", "2i", 0.3853, 0.613, 0.9197], ["S", "2i", 0.1527, 0.2334, 0.8106], ["S", "2i", 0.2078, 0.7537, 0.3239], ["S", "2i", 0.4513, 0.685, 0.1112], ["S", "2i", 0.4807, -0.0002, 0.8051], ["S", "2i", 0.4869, 0.7685, 0.4587], ["S", "2i", 0.5033, 0.3968, 0.2937]], "relaxed_in": "r²SCAN+rVV10", "before_relaxation": {"source": "a measured one from the Crystallography Open Database", "space_group": "P-1", "cell": {"a": 8.396, "b": 9.091, "c": 14.789, "alpha": 80.41, "beta": 76.48, "gamma": 86.35}, "sites": [["C", "2i", 0.1453, 0.3735, 0.2012], ["C", "2i", 0.1732, 0.953, 0.6983], ["C", "2i", 0.1813, 0.5149, 0.5605], ["C", "2i", 0.226, 0.0661, 0.4267], ["C", "2i", 0.2271, 0.0367, 0.021], ["C", "2i", 0.2424, 0.6009, 0.932], ["H", "2i", 0.0684, 0.3254, 0.1788], ["H", "2i", 0.0984, 0.4663, 0.6096], ["H", "2i", 0.1171, 0.4768, 0.1985], ["H", "2i", 0.1204, 0.0439, 0.6779], ["H", "2i", 0.1237, 0.8719, 0.6833], ["H", "2i", 0.1437, 0.3303, 0.2645], ["H", "2i", 0.1567, 0.1462, 0.4477], ["H", "2i", 0.1734, 0.1315, 0.0237], ["H", "2i", 0.18, 0.6461, 0.9829], ["H", "2i", 0.1932, 0.4696, 0.5058], ["H", "2i", 0.1928, 0.9738, 0.0797], ["H", "2i", 0.2027, 0.6361, 0.8769], ["H", "2i", 0.2312, 0.0666, 0.3618], ["H", "2i", 0.2327, 0.4956, 0.9469], ["H", "2i", 0.2821, 0.5064, 0.5799], ["H", "2i", 0.2859, 0.9551, 0.6675], ["H", "2i", 0.3329, 0.0774, 0.4354], ["H", "2i", 0.3423, 0.0483, 0.008], ["As", "2i", 0.4929, 0.7062, 0.2641], ["P", "2i", 0.2312, 0.0537, 0.8429], ["P", "2i", 0.2555, 0.7757, 0.4591], ["P", "2i", 0.4577, 0.4235, 0.1651], ["O", "2i", 0.1372, 0.6707, 0.539], ["O", "2i", 0.1586, 0.9339, 0.7991], ["O", "2i", 0.1628, 0.9262, 0.4801], ["O", "2i", 0.1885, 0.9716, 0.9474], ["O", "2i", 0.3059, 0.3558, 0.1435], ["O", "2i", 0.4117, 0.6365, 0.9156], ["S", "2i", 0.1441, 0.255, 0.8198], ["S", "2i", 0.2168, 0.7374, 0.3324], ["S", "2i", 0.4392, 0.6521, 0.1276], ["S", "2i", 0.4821, 0.0422, 0.7973], ["S", "2i", 0.4837, 0.7625, 0.4622], ["S", "2i", 0.49, 0.3691, 0.2917]]}}, "notes_on_the_results": {"notes": ["DFT reaches this structure both by itself and after a learned potential has taken the relaxation's first steps. No distortion of lower symmetry was looked for, except any that an order of spins or orbitals brings, so the crystal may be unstable against one.", "Its volume ends 8% smaller than in the measured structure from which it began. The calculation leaves out thermal and zero-point expansion.", "Through its 3 S, As shares corners with 3 P. Through its 2 O and 2 S, each P shares a corner with 1 As. That count leaves out C.", "The strongest bonds, judged by their lengths, form separate C₆H₁₈AsP₃O₆S₆ groups, and the shortest contact between those is H–H at 2.38 Å. Between atoms other than H it is O–O at 2.81 Å.", "The formation energy is relative to graphite, H₂ molecules, grey As, black P (measured enthalpies usually start from red P or else from white P, which lies higher), O₂ molecules and orthorhombic S₈.", "No moments survive from a start with parallel spins.", "The band gap is indirect, from the zone-boundary point k = (0, 0.5, 0) to the zone-boundary point k = (0.5, 0.5, 0.5). The least direct gap lies at the zone-boundary point k = (0.5, 0.5, 0). Here k is in the reciprocal axes of the conventional cell."]}, "run_times": {"relaxation_and_ground_state": ["The learned potential PET-MAD, first guess at the structure, which DFT may not use (80 atoms): 52 s on 4 vCPUs (AMD EPYC).", "r²SCAN+rVV10 single point, 2 runs (80 atoms, 12 k-points, spin-polarised): 43 to 50 s each on 16 vCPUs (Intel Xeon).", "r²SCAN+rVV10 relaxation, 4 runs (80 atoms): from 21 s (8 k-points, 2 steps) to 2.4 min (12 k-points, 15 steps) on 16 vCPUs (Intel Xeon), summing to 4.5 min.", "r²SCAN+rVV10 single point with band energies, 3 runs (80 atoms, 12 k-points): from 15 s (bands at 15 k-points) to 2.3 min (bands at 84 k-points) on 16 vCPUs, summing to 2.9 min.", "Together these used 2.4 vCPU-hours."]}}